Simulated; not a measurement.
{"material": "amorphous Dy₀.₆Al₀.₄O₁.₅ on 4H-SiC", "family": "amorphous insulators on GaN and silicon carbide", "design": {"channel": "4H-SiC", "host": "Dy", "guest": "Al", "share": 0.4, "nitrogen": 0}, "what": "one periodic stack of amorphous Dy₀.₆Al₀.₄O₁.₅ and 4H-SiC(0001), with two interfaces", "formula": "Al16Dy24C120H24O72Si120", "method": "Quenched from the melt with the learned potential PET-MAD, and partly relaxed in r²SCAN (our DFT code) with the channel's inner planes held. The barriers use this stack's line-up, HSE06 edges for the channel, and dielectric-dependent PBE0 edges for the vibrating glass. The channel is two mirrored halves, whose backs are capped with hydrogen and face each other across a gap.", "check_against_measurements": {"summary": "Barriers for holes were compared with 18 photoemission values from three groups, mostly of simple oxides on GaN. A change of insulator within one group's values was 0.63 eV off, against 1.03 eV for predicting no change, but among the metal oxides alone it was hardly better than predicting no change. Barriers for electrons failed the same check (1.6 eV off, no better than no change), and oxynitrides, the interface's own dipole and the other properties are unchecked.", "properties": {"barrier for holes": {"bar": "missed, with an error in a change of 0.63 eV, where 0.5 was allowed and predicting no change gives 1.03", "least_change_taken_as_resolved": "0.65 eV"}}, "failed": {"barrier for electrons": "an error in a change of 1.63 eV, against a bar of 0.50 and 1.60 for predicting no change"}}, "known_limit": "Against 12 measured cases on GaN and SiC, ten of this method's conduction edges were within about 0.8 eV, as often high as low. MgO's was about 3 eV too low, and that of an oxide of Al and Ti 1.5 eV too high. So a change in the barrier for electrons between insulators was no better than predicting none. Where our DFT code holds a lanthanide's 4f shell in the core, it uses pslibrary's PAW files with an added f projector. That projector was set by agreement with VASP, so a repeat in VASP isn't wholly independent.", "caveats": ["The learned potential treated Dy as Y. DFT has Dy with its 4f shell in the core, so the edges leave out any 4f levels.", "By our own rule, a cell is partly crystallised if its cations' strongest Bragg peak is over half a perfect crystal's. Glassy ones have 0.15 to 0.4 of it, and some lie between.", "The hybrid's gaps of these glasses can miss those of real films by about 2 eV either way. Silica's is 9.9 eV against a measured 8.9 (Afanas'ev and Stesmans, 2000), and MgO's barriers on GaN are 2.3 eV for holes and 0.1 for electrons, against a measured 1.2 and 2.8 (Supardan and colleagues, 2019)."], "quench_ps": 13.8, "partly_crystallised": false, "strongest_bragg_peak_of_the_cations": 0.283, "barriers_ev": {"electrons": 0.917, "holes": 2.204}, "r2scan_gap_at_one_k_point_ev": 2.689, "largest_force_left_ev_angstrom": 0.131, "structure_from_learned_potential": {"lattice_angstrom": [[9.228, 5.328, 0.0], [-9.228, 5.328, 0.0], [0.0, 0.0, 44.924]], "sites_fractional": [["Si", 0.0002, 0.5014, 0.6097], ["Si", 0.1649, 0.8341, 0.6099], ["Si", 0.9986, 0.0008, 0.6095], ["Si", 0.1683, 0.3366, 0.6085], ["Si", 0.3331, 0.671, 0.6081], ["Si", 0.3303, 0.1677, 0.6106], ["Si", 0.5022, 0.5036, 0.61], ["Si", 0.6685, 0.8355, 0.6104], ["Si", 0.4981, 0.9971, 0.6085], ["Si", 0.6667, 0.3333, 0.6103], ["Si", 0.8308, 0.663, 0.6122], ["Si", 0.842, 0.1697, 0.6101], ["C", 0.1662, 0.6689, 0.5956], ["C", 0.3327, 0.0017, 0.5961], ["C", 0.1663, 0.1688, 0.5958], ["C", 0.3348, 0.5031, 0.5959], ["C", 0.5011, 0.8336, 0.5951], ["C", 0.4995, 0.3342, 0.5969], ["C", 0.6681, 0.6682, 0.5966], ["C", 0.8334, 0.0015, 0.5956], ["C", 0.6693, 0.1659, 0.5974], ["C", 0.8323, 0.4993, 0.5962], ["C", 0.9977, 0.8318, 0.597], ["C", 0.0023, 0.3355, 0.5955], ["Si", 0.1663, 0.6672, 0.5537], ["Si", 0.3329, 0.0003, 0.5539], ["Si", 0.1666, 0.167, 0.5538], ["Si", 0.3337, 0.5005, 0.5536], ["Si", 0.5003, 0.8333, 0.5535], ["Si", 0.5, 0.3337, 0.5543], ["Si", 0.6673, 0.6669, 0.5543], ["Si", 0.8332, 0.0002, 0.5539], ["Si", 0.6675, 0.1666, 0.5543], ["Si", 0.8329, 0.5002, 0.5543], ["Si", 0.9991, 0.8324, 0.5545], ["Si", 0.0001, 0.3333, 0.5536], ["C", 0.1667, 0.5, 0.5401], ["C", 0.3333, 0.8333, 0.5401], ["C", 0.1667, 1.0, 0.5401], ["C", 0.3333, 0.3333, 0.5401], ["C", 0.5, 0.6667, 0.5401], ["C", 0.5, 0.1667, 0.5401], ["C", 0.6667, 0.5, 0.5401], ["C", 0.8333, 0.8333, 0.5401], ["C", 0.6667, 1.0, 0.5401], ["C", 0.8333, 0.3333, 0.5401], ["C", 0.0, 0.6667, 0.5401], ["C", 0.0, 0.1667, 0.5401], ["Si", 0.1667, 0.5, 0.4979], ["Si", 0.3333, 0.8333, 0.4979], ["Si", 0.1667, 1.0, 0.4979], ["Si", 0.3333, 0.3333, 0.4979], ["Si", 0.5, 0.6667, 0.4979], ["Si", 0.5, 0.1667, 0.4979], ["Si", 0.6667, 0.5, 0.4979], ["Si", 0.8333, 0.8333, 0.4979], ["Si", 0.6667, 1.0, 0.4979], ["Si", 0.8333, 0.3333, 0.4979], ["Si", 0.0, 0.6667, 0.4979], ["Si", 0.0, 0.1667, 0.4979], ["C", 0.1667, 0.6667, 0.4839], ["C", 0.3333, 0.0, 0.4839], ["C", 0.1667, 0.1667, 0.4839], ["C", 0.3333, 0.5, 0.4839], ["C", 0.5, 0.8333, 0.4839], ["C", 0.5, 0.3333, 0.4839], ["C", 0.6667, 0.6667, 0.4839], ["C", 0.8333, 0.0, 0.4839], ["C", 0.6667, 0.1667, 0.4839], ["C", 0.8333, 0.5, 0.4839], ["C", 0.0, 0.8333, 0.4839], ["C", 0.0, 0.3333, 0.4839], ["Si", 0.1667, 0.6667, 0.4419], ["Si", 0.3333, 0.0, 0.4419], ["Si", 0.1667, 0.1667, 0.4419], ["Si", 0.3333, 0.5, 0.4419], ["Si", 0.5, 0.8333, 0.4419], ["Si", 0.5, 0.3333, 0.4419], ["Si", 0.6667, 0.6667, 0.4419], ["Si", 0.8333, 0.0, 0.4419], ["Si", 0.6667, 0.1667, 0.4419], ["Si", 0.8333, 0.5, 0.4419], ["Si", 0.0, 0.8333, 0.4419], ["Si", 0.0, 0.3333, 0.4419], ["C", 1.0, 0.5, 0.428], ["C", 0.1667, 0.8333, 0.428], ["C", 0.0, 0.0, 0.428], ["C", 0.1667, 0.3333, 0.428], ["C", 0.3333, 0.6667, 0.428], ["C", 0.3333, 0.1667, 0.428], ["C", 0.5, 0.5, 0.428], ["C", 0.6667, 0.8333, 0.428], ["C", 0.5, 1.0, 0.428], ["C", 0.6667, 0.3333, 0.428], ["C", 0.8333, 0.6667, 0.428], ["C", 0.8333, 0.1667, 0.428], ["Si", 1.0, 0.5, 0.3858], ["Si", 0.1667, 0.8333, 0.3858], ["Si", 0.0, 0.0, 0.3858], ["Si", 0.1667, 0.3333, 0.3858], ["Si", 0.3333, 0.6667, 0.3858], ["Si", 0.3333, 0.1667, 0.3858], ["Si", 0.5, 0.5, 0.3858], ["Si", 0.6667, 0.8333, 0.3858], ["Si", 0.5, 1.0, 0.3858], ["Si", 0.6667, 0.3333, 0.3858], ["Si", 0.8333, 0.6667, 0.3858], ["Si", 0.8333, 0.1667, 0.3858], ["C", 0.1667, 0.6667, 0.3718], ["C", 0.3333, 0.0, 0.3718], ["C", 0.1667, 0.1667, 0.3718], ["C", 0.3333, 0.5, 0.3718], ["C", 0.5, 0.8333, 0.3718], ["C", 0.5, 0.3333, 0.3718], ["C", 0.6667, 0.6667, 0.3718], ["C", 0.8333, 0.0, 0.3718], ["C", 0.6667, 0.1667, 0.3718], ["C", 0.8333, 0.5, 0.3718], ["C", 0.0, 0.8333, 0.3718], ["C", 0.0, 0.3333, 0.3718], ["H", 0.1667, 0.6667, 0.348], ["H", 0.3333, 0.0, 0.348], ["H", 0.1667, 0.1667, 0.348], ["H", 0.3333, 0.5, 0.348], ["H", 0.5, 0.8333, 0.348], ["H", 0.5, 0.3333, 0.348], ["H", 0.6667, 0.6667, 0.348], ["H", 0.8333, 0.0, 0.348], ["H", 0.6667, 0.1667, 0.348], ["H", 0.8333, 0.5, 0.348], ["H", 0.0, 0.8333, 0.348], ["H", 0.0, 0.3333, 0.348], ["Si", 0.0029, 0.5099, 0.9982], ["Si", 0.1724, 0.836, 0.0003], ["Si", 0.0012, 0.0006, 0.9995], ["Si", 0.1642, 0.3346, 0.999], ["Si", 0.3385, 0.67, 0.999], ["Si", 0.3334, 0.1699, 0.9992], ["Si", 0.4931, 0.4981, 1.0], ["Si", 0.6689, 0.8387, 0.0003], ["Si", 0.5026, 0.0019, 0.0015], ["Si", 0.6639, 0.3338, 0.0002], ["Si", 0.8225, 0.6652, 0.9983], ["Si", 0.8369, 0.1723, 0.0004], ["C", 0.1701, 0.6698, 0.0133], ["C", 0.3342, 0.0034, 0.0142], ["C", 0.166, 0.168, 0.0131], ["C", 0.33, 0.5003, 0.0138], ["C", 0.5013, 0.8354, 0.0145], ["C", 0.4977, 0.3343, 0.014], ["C", 0.6621, 0.6669, 0.0138], ["C", 0.8373, 0.0042, 0.014], ["C", 0.6681, 0.1688, 0.0143], ["C", 0.8329, 0.5041, 0.0126], ["C", 0.9982, 0.8305, 0.0118], ["C", 0.0015, 0.3413, 0.0133], ["Si", 0.1672, 0.6668, 0.0558], ["Si", 0.3334, 0.0007, 0.0562], ["Si", 0.1665, 0.1671, 0.0556], ["Si", 0.3325, 0.5, 0.0558], ["Si", 0.5001, 0.8333, 0.0562], ["Si", 0.4992, 0.3333, 0.056], ["Si", 0.6659, 0.6663, 0.0559], ["Si", 0.8342, 0.001, 0.056], ["Si", 0.667, 0.167, 0.0562], ["Si", 0.8335, 0.5011, 0.0555], ["Si", 0.9992, 0.8323, 0.0555], ["Si", 0.0006, 0.3354, 0.0557], ["C", 0.1667, 0.5, 0.0699], ["C", 0.3333, 0.8333, 0.0699], ["C", 0.1667, 1.0, 0.0699], ["C", 0.3333, 0.3333, 0.0699], ["C", 0.5, 0.6667, 0.0699], ["C", 0.5, 0.1667, 0.0699], ["C", 0.6667, 0.5, 0.0699], ["C", 0.8333, 0.8333, 0.0699], ["C", 0.6667, 1.0, 0.0699], ["C", 0.8333, 0.3333, 0.0699], ["C", 0.0, 0.6667, 0.0699], ["C", 0.0, 0.1667, 0.0699], ["Si", 0.1667, 0.5, 0.1121], ["Si", 0.3333, 0.8333, 0.1121], ["Si", 0.1667, 1.0, 0.1121], ["Si", 0.3333, 0.3333, 0.1121], ["Si", 0.5, 0.6667, 0.1121], ["Si", 0.5, 0.1667, 0.1121], ["Si", 0.6667, 0.5, 0.1121], ["Si", 0.8333, 0.8333, 0.1121], ["Si", 0.6667, 1.0, 0.1121], ["Si", 0.8333, 0.3333, 0.1121], ["Si", 0.0, 0.6667, 0.1121], ["Si", 0.0, 0.1667, 0.1121], ["C", 0.1667, 0.6667, 0.1261], ["C", 0.3333, 0.0, 0.1261], ["C", 0.1667, 0.1667, 0.1261], ["C", 0.3333, 0.5, 0.1261], ["C", 0.5, 0.8333, 0.1261], ["C", 0.5, 0.3333, 0.1261], ["C", 0.6667, 0.6667, 0.1261], ["C", 0.8333, 0.0, 0.1261], ["C", 0.6667, 0.1667, 0.1261], ["C", 0.8333, 0.5, 0.1261], ["C", 0.0, 0.8333, 0.1261], ["C", 0.0, 0.3333, 0.1261], ["Si", 0.1667, 0.6667, 0.1682], ["Si", 0.3333, 0.0, 0.1682], ["Si", 0.1667, 0.1667, 0.1682], ["Si", 0.3333, 0.5, 0.1682], ["Si", 0.5, 0.8333, 0.1682], ["Si", 0.5, 0.3333, 0.1682], ["Si", 0.6667, 0.6667, 0.1682], ["Si", 0.8333, 0.0, 0.1682], ["Si", 0.6667, 0.1667, 0.1682], ["Si", 0.8333, 0.5, 0.1682], ["Si", 0.0, 0.8333, 0.1682], ["Si", 0.0, 0.3333, 0.1682], ["C", 1.0, 0.5, 0.182], ["C", 0.1667, 0.8333, 0.182], ["C", 0.0, 0.0, 0.182], ["C", 0.1667, 0.3333, 0.182], ["C", 0.3333, 0.6667, 0.182], ["C", 0.3333, 0.1667, 0.182], ["C", 0.5, 0.5, 0.182], ["C", 0.6667, 0.8333, 0.182], ["C", 0.5, 1.0, 0.182], ["C", 0.6667, 0.3333, 0.182], ["C", 0.8333, 0.6667, 0.182], ["C", 0.8333, 0.1667, 0.182], ["Si", 1.0, 0.5, 0.2242], ["Si", 0.1667, 0.8333, 0.2242], ["Si", 0.0, 0.0, 0.2242], ["Si", 0.1667, 0.3333, 0.2242], ["Si", 0.3333, 0.6667, 0.2242], ["Si", 0.3333, 0.1667, 0.2242], ["Si", 0.5, 0.5, 0.2242], ["Si", 0.6667, 0.8333, 0.2242], ["Si", 0.5, 1.0, 0.2242], ["Si", 0.6667, 0.3333, 0.2242], ["Si", 0.8333, 0.6667, 0.2242], ["Si", 0.8333, 0.1667, 0.2242], ["C", 0.1667, 0.6667, 0.2382], ["C", 0.3333, 0.0, 0.2382], ["C", 0.1667, 0.1667, 0.2382], ["C", 0.3333, 0.5, 0.2382], ["C", 0.5, 0.8333, 0.2382], ["C", 0.5, 0.3333, 0.2382], ["C", 0.6667, 0.6667, 0.2382], ["C", 0.8333, 0.0, 0.2382], ["C", 0.6667, 0.1667, 0.2382], ["C", 0.8333, 0.5, 0.2382], ["C", 0.0, 0.8333, 0.2382], ["C", 0.0, 0.3333, 0.2382], ["H", 0.1667, 0.6667, 0.262], ["H", 0.3333, 0.0, 0.262], ["H", 0.1667, 0.1667, 0.262], ["H", 0.3333, 0.5, 0.262], ["H", 0.5, 0.8333, 0.262], ["H", 0.5, 0.3333, 0.262], ["H", 0.6667, 0.6667, 0.262], ["H", 0.8333, 0.0, 0.262], ["H", 0.6667, 0.1667, 0.262], ["H", 0.8333, 0.5, 0.262], ["H", 0.0, 0.8333, 0.262], ["H", 0.0, 0.3333, 0.262], ["O", 0.3712, 0.7326, 0.816], ["O", 0.1493, 0.4979, 0.8533], ["Al", 0.2648, 0.9977, 0.836], ["Al", 0.3421, 0.9086, 0.7238], ["O", 0.7207, 0.1138, 0.9127], ["Al", 0.9928, 0.4156, 0.8767], ["O", 0.4793, 0.4903, 0.9635], ["Dy", 0.2209, 0.5125, 0.802], ["O", 0.9446, 0.9704, 0.8452], ["O", 0.8598, 0.9212, 0.9126], ["O", 0.2164, 0.2812, 0.8989], ["Dy", 0.8709, 0.0006, 0.8018], ["O", 0.3621, 0.0129, 0.6913], ["O", 0.001, 0.4975, 0.6453], ["O", 0.0028, 0.6178, 0.711], ["O", 0.1585, 0.3272, 0.9625], ["O", 0.0005, 0.0114, 0.6452], ["O", 0.6663, 0.2292, 0.7021], ["O", 0.5621, 0.6676, 0.9143], ["Dy", 0.637, 0.3033, 0.7485], ["O", 0.695, 0.037, 0.821], ["O", 0.3148, 0.3815, 0.8193], ["O", 0.2845, 0.155, 0.8521], ["O", 0.2198, 0.4188, 0.7541], ["O", 0.182, 0.9063, 0.7384], ["Al", 0.3386, 0.5205, 0.6611], ["O", 0.8665, 0.4663, 0.8884], ["Al", 0.9551, 0.5562, 0.774], ["Al", 0.7131, 0.6534, 0.7718], ["Dy", 0.7224, 0.8167, 0.8758], ["O", 0.1451, 0.8208, 0.8455], ["O", 0.3059, 0.7611, 0.7006], ["O", 0.8179, 0.6478, 0.6485], ["Al", 0.6307, 0.8828, 0.7407], ["O", 0.992, 0.3513, 0.699], ["O", 0.6091, 0.7057, 0.7488], ["O", 0.4255, 0.9965, 0.8437], ["Dy", 0.4294, 0.4552, 0.738], ["Dy", 0.4678, 0.3026, 0.8166], ["O", 0.882, 0.2546, 0.8567], ["O", 0.4812, 0.9226, 0.7476], ["Dy", 0.7077, 0.7154, 0.6825], ["Dy", 0.27, 0.4961, 0.9286], ["O", 0.0075, 0.2544, 0.8007], ["Al", 0.0306, 0.2521, 0.6725], ["Al", 0.6188, 0.5713, 0.9379], ["O", 0.4891, 0.5107, 0.647], ["O", 0.2287, 0.6754, 0.9105], ["Al", 0.1099, 0.6944, 0.9356], ["Dy", 0.6382, 0.1001, 0.8682], ["Al", 0.7099, 0.4702, 0.8796], ["Dy", 0.1663, 0.5521, 0.7222], ["Dy", 0.0061, 0.2088, 0.7449], ["Dy", 0.8093, 0.3337, 0.9336], ["Dy", 0.1305, 0.2417, 0.8499], ["Dy", 0.6726, 0.052, 0.6759], ["Al", 0.2289, 0.0674, 0.762], ["O", 0.5888, 0.4645, 0.7752], ["Dy", 0.3054, 0.7534, 0.8624], ["O", 0.3197, 0.1663, 0.6468], ["Al", 0.3505, 0.0135, 0.9483], ["O", 0.08, 0.1622, 0.6988], ["O", 0.9258, 0.8288, 0.7033], ["O", 0.6776, 0.8496, 0.9646], ["O", 0.882, 0.6655, 0.7592], ["O", 0.7938, 0.671, 0.9601], ["O", 0.3892, 0.0395, 0.9107], ["O", 0.1986, 0.8452, 0.9628], ["O", 0.862, 0.3759, 0.7607], ["O", 0.378, 0.2132, 0.7413], ["O", 0.0073, 0.7603, 0.9195], ["Al", 0.3239, 0.8424, 0.6656], ["O", 0.4936, 0.9984, 0.9646], ["O", 0.6619, 0.3244, 0.6467], ["O", 0.486, 0.9743, 0.6454], ["O", 0.3319, 0.6744, 0.6457], ["O", 0.6718, 0.8437, 0.6464], ["O", 0.6138, 0.4691, 0.7063], ["O", 0.176, 0.8387, 0.6468], ["O", 0.296, 0.0483, 0.7971], ["O", 0.1379, 0.6225, 0.7674], ["O", 0.0656, 0.0635, 0.7663], ["O", 0.6108, 0.4363, 0.9129], ["Dy", 0.9799, 0.1521, 0.9303], ["O", 0.3463, 0.5172, 0.6989], ["Dy", 0.8244, 0.2855, 0.81], ["Dy", 0.555, 0.8769, 0.9311], ["O", 0.1781, 0.3573, 0.6464], ["O", 0.3329, 0.156, 0.9625], ["O", 0.6588, 0.8873, 0.7026], ["O", 0.8502, 0.1866, 0.9643], ["O", 0.5963, 0.2099, 0.7925], ["Dy", 0.4922, 0.2597, 0.6808], ["Al", 0.9194, 0.8348, 0.938], ["Al", 0.9974, 0.7594, 0.7288], ["O", 0.7418, 0.6301, 0.8628], ["O", 0.6634, 0.336, 0.9646], ["O", 0.7794, 0.0287, 0.7578], ["O", 0.8676, 0.1793, 0.6477], ["O", 0.0268, 0.3669, 0.9123], ["O", 0.0097, 0.536, 0.9608], ["Dy", 0.1241, 0.9977, 0.6799], ["O", 0.587, 0.3108, 0.8595], ["Dy", 0.9232, 0.7294, 0.8334], ["O", 0.9071, 0.5326, 0.8119], ["Dy", 0.4866, 0.9565, 0.7991], ["Dy", 0.8549, 0.4565, 0.6804], ["Dy", 0.3947, 0.2346, 0.8973], ["O", 0.7802, 0.7645, 0.8024], ["O", 0.5442, 0.8652, 0.8789], ["O", 0.3482, 0.6744, 0.9627], ["O", 0.0021, 0.9899, 0.9625]]}, "structure_after_r2scan": {"lattice_angstrom": [[9.228, 5.328, 0.0], [-9.228, 5.328, 0.0], [0.0, 0.0, 44.924]], "sites_fractional": [["Si", 0.0012, 0.5014, 0.6103], ["Si", 0.1659, 0.8329, 0.6098], ["Si", 0.0009, 0.0063, 0.6104], ["Si", 0.169, 0.3358, 0.6086], ["Si", 0.3332, 0.669, 0.6084], ["Si", 0.3312, 0.1662, 0.611], ["Si", 0.5034, 0.5035, 0.61], ["Si", 0.6688, 0.8332, 0.6104], ["Si", 0.4977, 0.9957, 0.6092], ["Si", 0.668, 0.334, 0.6109], ["Si", 0.8321, 0.6649, 0.6118], ["Si", 0.8401, 0.1692, 0.6104], ["C", 0.1669, 0.668, 0.5955], ["C", 0.3335, 0.0006, 0.5962], ["C", 0.1682, 0.1692, 0.5958], ["C", 0.3351, 0.5021, 0.5959], ["C", 0.5014, 0.8328, 0.5955], ["C", 0.5003, 0.3338, 0.5972], ["C", 0.6683, 0.6676, 0.5961], ["C", 0.8338, 0.0013, 0.5961], ["C", 0.6683, 0.1654, 0.5977], ["C", 0.8336, 0.4999, 0.5964], ["C", 0.9997, 0.8356, 0.5977], ["C", 0.0023, 0.3348, 0.5959], ["Si", 0.1664, 0.6669, 0.5538], ["Si", 0.3333, 0.0002, 0.5541], ["Si", 0.1669, 0.167, 0.5539], ["Si", 0.3337, 0.5003, 0.5537], ["Si", 0.5003, 0.8331, 0.5537], ["Si", 0.5002, 0.3335, 0.5546], ["Si", 0.6671, 0.6667, 0.5542], ["Si", 0.8333, 0.0001, 0.5541], ["Si", 0.6672, 0.1662, 0.5545], ["Si", 0.8331, 0.5001, 0.5545], ["Si", 0.9996, 0.8336, 0.5547], ["Si", 0.0, 0.3331, 0.5539], ["C", 0.1667, 0.5, 0.5401], ["C", 0.3333, 0.8333, 0.5401], ["C", 0.1667, 1.0, 0.5401], ["C", 0.3333, 0.3333, 0.5401], ["C", 0.5, 0.6667, 0.5401], ["C", 0.5, 0.1667, 0.5401], ["C", 0.6667, 0.5, 0.5401], ["C", 0.8333, 0.8333, 0.5401], ["C", 0.6667, 1.0, 0.5401], ["C", 0.8333, 0.3333, 0.5401], ["C", 0.0, 0.6667, 0.5401], ["C", 0.0, 0.1667, 0.5401], ["Si", 0.1667, 0.5, 0.4979], ["Si", 0.3333, 0.8333, 0.4979], ["Si", 0.1667, 1.0, 0.4979], ["Si", 0.3333, 0.3333, 0.4979], ["Si", 0.5, 0.6667, 0.4979], ["Si", 0.5, 0.1667, 0.4979], ["Si", 0.6667, 0.5, 0.4979], ["Si", 0.8333, 0.8333, 0.4979], ["Si", 0.6667, 1.0, 0.4979], ["Si", 0.8333, 0.3333, 0.4979], ["Si", 0.0, 0.6667, 0.4979], ["Si", 0.0, 0.1667, 0.4979], ["C", 0.1667, 0.6667, 0.4839], ["C", 0.3333, 0.0, 0.4839], ["C", 0.1667, 0.1667, 0.4839], ["C", 0.3333, 0.5, 0.4839], ["C", 0.5, 0.8333, 0.4839], ["C", 0.5, 0.3333, 0.4839], ["C", 0.6667, 0.6667, 0.4839], ["C", 0.8333, 0.0, 0.4839], ["C", 0.6667, 0.1667, 0.4839], ["C", 0.8333, 0.5, 0.4839], ["C", 0.0, 0.8333, 0.4839], ["C", 0.0, 0.3333, 0.4839], ["Si", 0.1667, 0.6667, 0.4419], ["Si", 0.3333, 0.0, 0.4419], ["Si", 0.1667, 0.1667, 0.4419], ["Si", 0.3333, 0.5, 0.4419], ["Si", 0.5, 0.8333, 0.4419], ["Si", 0.5, 0.3333, 0.4419], ["Si", 0.6667, 0.6667, 0.4419], ["Si", 0.8333, 0.0, 0.4419], ["Si", 0.6667, 0.1667, 0.4419], ["Si", 0.8333, 0.5, 0.4419], ["Si", 0.0, 0.8333, 0.4419], ["Si", 0.0, 0.3333, 0.4419], ["C", 1.0, 0.5, 0.428], ["C", 0.1667, 0.8333, 0.428], ["C", 0.0, 0.0, 0.428], ["C", 0.1667, 0.3333, 0.428], ["C", 0.3333, 0.6667, 0.428], ["C", 0.3333, 0.1667, 0.428], ["C", 0.5, 0.5, 0.428], ["C", 0.6667, 0.8333, 0.428], ["C", 0.5, 1.0, 0.428], ["C", 0.6667, 0.3333, 0.428], ["C", 0.8333, 0.6667, 0.428], ["C", 0.8333, 0.1667, 0.428], ["Si", 1.0, 0.5, 0.3858], ["Si", 0.1667, 0.8333, 0.3858], ["Si", 0.0, 0.0, 0.3858], ["Si", 0.1667, 0.3333, 0.3858], ["Si", 0.3333, 0.6667, 0.3858], ["Si", 0.3333, 0.1667, 0.3858], ["Si", 0.5, 0.5, 0.3858], ["Si", 0.6667, 0.8333, 0.3858], ["Si", 0.5, 1.0, 0.3858], ["Si", 0.6667, 0.3333, 0.3858], ["Si", 0.8333, 0.6667, 0.3858], ["Si", 0.8333, 0.1667, 0.3858], ["C", 0.1667, 0.6667, 0.3718], ["C", 0.3333, 0.0, 0.3718], ["C", 0.1667, 0.1667, 0.3718], ["C", 0.3333, 0.5, 0.3718], ["C", 0.5, 0.8333, 0.3718], ["C", 0.5, 0.3333, 0.3718], ["C", 0.6667, 0.6667, 0.3718], ["C", 0.8333, 0.0, 0.3718], ["C", 0.6667, 0.1667, 0.3718], ["C", 0.8333, 0.5, 0.3718], ["C", 0.0, 0.8333, 0.3718], ["C", 0.0, 0.3333, 0.3718], ["H", 0.1667, 0.6667, 0.348], ["H", 0.3333, 0.0, 0.348], ["H", 0.1667, 0.1667, 0.348], ["H", 0.3333, 0.5, 0.348], ["H", 0.5, 0.8333, 0.348], ["H", 0.5, 0.3333, 0.348], ["H", 0.6667, 0.6667, 0.348], ["H", 0.8333, 0.0, 0.348], ["H", 0.6667, 0.1667, 0.348], ["H", 0.8333, 0.5, 0.348], ["H", 0.0, 0.8333, 0.348], ["H", 0.0, 0.3333, 0.348], ["Si", 0.0015, 0.5043, 0.9986], ["Si", 0.1707, 0.8311, 0.0007], ["Si", 0.9991, 0.9956, 0.9989], ["Si", 0.1612, 0.328, 0.9992], ["Si", 0.3368, 0.6644, 0.9994], ["Si", 0.3323, 0.1657, 0.9996], ["Si", 0.4919, 0.4933, 0.0003], ["Si", 0.6675, 0.8376, 0.9992], ["Si", 0.5007, 0.9982, 0.0018], ["Si", 0.6634, 0.3325, 0.0005], ["Si", 0.8226, 0.662, 0.9987], ["Si", 0.8338, 0.1705, 0.0013], ["C", 0.1688, 0.6655, 0.0135], ["C", 0.3326, 0.9993, 0.0145], ["C", 0.1641, 0.1627, 0.0131], ["C", 0.3285, 0.4953, 0.0139], ["C", 0.5002, 0.8321, 0.0144], ["C", 0.497, 0.3309, 0.0145], ["C", 0.6614, 0.6653, 0.0132], ["C", 0.836, 0.0017, 0.0136], ["C", 0.6653, 0.1663, 0.0146], ["C", 0.8328, 0.5015, 0.013], ["C", 0.9975, 0.8275, 0.0119], ["C", 0.0003, 0.3375, 0.0139], ["Si", 0.167, 0.666, 0.0558], ["Si", 0.3331, 1.0, 0.0563], ["Si", 0.166, 0.1659, 0.0555], ["Si", 0.3322, 0.499, 0.0558], ["Si", 0.5001, 0.8327, 0.0561], ["Si", 0.4991, 0.3326, 0.0561], ["Si", 0.6655, 0.6662, 0.0556], ["Si", 0.8341, 0.0004, 0.0557], ["Si", 0.6663, 0.1666, 0.0563], ["Si", 0.8336, 0.5007, 0.0555], ["Si", 0.9991, 0.8318, 0.0554], ["Si", 0.0005, 0.3349, 0.0558], ["C", 0.1667, 0.5, 0.0699], ["C", 0.3333, 0.8333, 0.0699], ["C", 0.1667, 1.0, 0.0699], ["C", 0.3333, 0.3333, 0.0699], ["C", 0.5, 0.6667, 0.0699], ["C", 0.5, 0.1667, 0.0699], ["C", 0.6667, 0.5, 0.0699], ["C", 0.8333, 0.8333, 0.0699], ["C", 0.6667, 1.0, 0.0699], ["C", 0.8333, 0.3333, 0.0699], ["C", 0.0, 0.6667, 0.0699], ["C", 0.0, 0.1667, 0.0699], ["Si", 0.1667, 0.5, 0.1121], ["Si", 0.3333, 0.8333, 0.1121], ["Si", 0.1667, 1.0, 0.1121], ["Si", 0.3333, 0.3333, 0.1121], ["Si", 0.5, 0.6667, 0.1121], ["Si", 0.5, 0.1667, 0.1121], ["Si", 0.6667, 0.5, 0.1121], ["Si", 0.8333, 0.8333, 0.1121], ["Si", 0.6667, 1.0, 0.1121], ["Si", 0.8333, 0.3333, 0.1121], ["Si", 0.0, 0.6667, 0.1121], ["Si", 0.0, 0.1667, 0.1121], ["C", 0.1667, 0.6667, 0.1261], ["C", 0.3333, 0.0, 0.1261], ["C", 0.1667, 0.1667, 0.1261], ["C", 0.3333, 0.5, 0.1261], ["C", 0.5, 0.8333, 0.1261], ["C", 0.5, 0.3333, 0.1261], ["C", 0.6667, 0.6667, 0.1261], ["C", 0.8333, 0.0, 0.1261], ["C", 0.6667, 0.1667, 0.1261], ["C", 0.8333, 0.5, 0.1261], ["C", 0.0, 0.8333, 0.1261], ["C", 0.0, 0.3333, 0.1261], ["Si", 0.1667, 0.6667, 0.1682], ["Si", 0.3333, 0.0, 0.1682], ["Si", 0.1667, 0.1667, 0.1682], ["Si", 0.3333, 0.5, 0.1682], ["Si", 0.5, 0.8333, 0.1682], ["Si", 0.5, 0.3333, 0.1682], ["Si", 0.6667, 0.6667, 0.1682], ["Si", 0.8333, 0.0, 0.1682], ["Si", 0.6667, 0.1667, 0.1682], ["Si", 0.8333, 0.5, 0.1682], ["Si", 0.0, 0.8333, 0.1682], ["Si", 0.0, 0.3333, 0.1682], ["C", 1.0, 0.5, 0.182], ["C", 0.1667, 0.8333, 0.182], ["C", 0.0, 0.0, 0.182], ["C", 0.1667, 0.3333, 0.182], ["C", 0.3333, 0.6667, 0.182], ["C", 0.3333, 0.1667, 0.182], ["C", 0.5, 0.5, 0.182], ["C", 0.6667, 0.8333, 0.182], ["C", 0.5, 1.0, 0.182], ["C", 0.6667, 0.3333, 0.182], ["C", 0.8333, 0.6667, 0.182], ["C", 0.8333, 0.1667, 0.182], ["Si", 1.0, 0.5, 0.2242], ["Si", 0.1667, 0.8333, 0.2242], ["Si", 0.0, 0.0, 0.2242], ["Si", 0.1667, 0.3333, 0.2242], ["Si", 0.3333, 0.6667, 0.2242], ["Si", 0.3333, 0.1667, 0.2242], ["Si", 0.5, 0.5, 0.2242], ["Si", 0.6667, 0.8333, 0.2242], ["Si", 0.5, 1.0, 0.2242], ["Si", 0.6667, 0.3333, 0.2242], ["Si", 0.8333, 0.6667, 0.2242], ["Si", 0.8333, 0.1667, 0.2242], ["C", 0.1667, 0.6667, 0.2382], ["C", 0.3333, 0.0, 0.2382], ["C", 0.1667, 0.1667, 0.2382], ["C", 0.3333, 0.5, 0.2382], ["C", 0.5, 0.8333, 0.2382], ["C", 0.5, 0.3333, 0.2382], ["C", 0.6667, 0.6667, 0.2382], ["C", 0.8333, 0.0, 0.2382], ["C", 0.6667, 0.1667, 0.2382], ["C", 0.8333, 0.5, 0.2382], ["C", 0.0, 0.8333, 0.2382], ["C", 0.0, 0.3333, 0.2382], ["H", 0.1667, 0.6667, 0.262], ["H", 0.3333, 0.0, 0.262], ["H", 0.1667, 0.1667, 0.262], ["H", 0.3333, 0.5, 0.262], ["H", 0.5, 0.8333, 0.262], ["H", 0.5, 0.3333, 0.262], ["H", 0.6667, 0.6667, 0.262], ["H", 0.8333, 0.0, 0.262], ["H", 0.6667, 0.1667, 0.262], ["H", 0.8333, 0.5, 0.262], ["H", 0.0, 0.8333, 0.262], ["H", 0.0, 0.3333, 0.262], ["O", 0.3716, 0.7051, 0.8171], ["O", 0.1496, 0.4681, 0.853], ["Al", 0.2308, 0.9733, 0.8353], ["Al", 0.3373, 0.8856, 0.7245], ["O", 0.7172, 0.099, 0.9135], ["Al", 0.9919, 0.3843, 0.8758], ["O", 0.4778, 0.4768, 0.964], ["Dy", 0.2195, 0.4875, 0.8012], ["O", 0.0432, 0.9701, 0.8329], ["O", 0.8543, 0.8932, 0.9093], ["O", 0.2628, 0.3038, 0.8953], ["Dy", 0.8873, 0.9815, 0.801], ["O", 0.3468, 0.9902, 0.6924], ["O", 0.0055, 0.4996, 0.6457], ["O", 0.9906, 0.5826, 0.7131], ["O", 0.1479, 0.3125, 0.9631], ["O", 0.0091, 0.0363, 0.6465], ["O", 0.6623, 0.1958, 0.7016], ["O", 0.5601, 0.6366, 0.9159], ["Dy", 0.6352, 0.2756, 0.748], ["O", 0.6938, 0.0052, 0.8225], ["O", 0.3267, 0.3632, 0.8169], ["O", 0.3065, 0.1473, 0.8526], ["O", 0.2176, 0.3948, 0.7535], ["O", 0.176, 0.8773, 0.7397], ["Al", 0.3387, 0.5131, 0.6615], ["O", 0.883, 0.4557, 0.8879], ["Al", 0.953, 0.5263, 0.7729], ["Al", 0.7095, 0.6294, 0.7734], ["Dy", 0.6836, 0.7592, 0.879], ["O", 0.1421, 0.7885, 0.8456], ["O", 0.3002, 0.742, 0.7002], ["O", 0.8215, 0.6576, 0.6476], ["Al", 0.6294, 0.858, 0.7418], ["O", 0.9984, 0.3228, 0.6979], ["O", 0.6019, 0.679, 0.7511], ["O", 0.4131, 0.973, 0.8433], ["Dy", 0.429, 0.4295, 0.7385], ["Dy", 0.4711, 0.268, 0.8157], ["O", 0.8715, 0.2262, 0.8569], ["O", 0.4781, 0.8973, 0.7478], ["Dy", 0.6967, 0.6838, 0.6825], ["Dy", 0.262, 0.4637, 0.928], ["O", 0.014, 0.2347, 0.8013], ["Al", 0.0335, 0.216, 0.6703], ["Al", 0.6217, 0.5401, 0.9394], ["O", 0.4932, 0.5138, 0.6468], ["O", 0.235, 0.6598, 0.9119], ["Al", 0.1149, 0.6818, 0.936], ["Dy", 0.6307, 0.0715, 0.868], ["Al", 0.7238, 0.4507, 0.8781], ["Dy", 0.1674, 0.5292, 0.722], ["Dy", 0.004, 0.1876, 0.7437], ["Dy", 0.8071, 0.3306, 0.9332], ["Dy", 0.1585, 0.2347, 0.8484], ["Dy", 0.6719, 0.018, 0.6752], ["Al", 0.2258, 0.0439, 0.7618], ["O", 0.5933, 0.4388, 0.7752], ["Dy", 0.2976, 0.7295, 0.8616], ["O", 0.3199, 0.1582, 0.6472], ["Al", 0.3467, 0.0065, 0.949], ["O", 0.0862, 0.1403, 0.6998], ["O", 0.921, 0.8012, 0.7036], ["O", 0.6755, 0.8565, 0.9633], ["O", 0.8826, 0.6448, 0.7613], ["O", 0.7941, 0.663, 0.9603], ["O", 0.3863, 0.0207, 0.9118], ["O", 0.1974, 0.8363, 0.9632], ["O", 0.8621, 0.346, 0.7596], ["O", 0.3784, 0.1892, 0.7421], ["O", 0.0102, 0.7447, 0.9199], ["Al", 0.3193, 0.8301, 0.6657], ["O", 0.4906, 0.9925, 0.9651], ["O", 0.6654, 0.3257, 0.6473], ["O", 0.4839, 0.9709, 0.6464], ["O", 0.3316, 0.6684, 0.646], ["O", 0.6719, 0.8373, 0.6466], ["O", 0.6057, 0.4402, 0.7067], ["O", 0.1747, 0.8318, 0.6466], ["O", 0.2952, 0.031, 0.7969], ["O", 0.1371, 0.5957, 0.7673], ["O", 0.063, 0.0418, 0.7647], ["O", 0.6313, 0.4199, 0.9125], ["Dy", 0.9255, 0.1125, 0.9312], ["O", 0.3535, 0.5067, 0.6992], ["Dy", 0.8236, 0.254, 0.8096], ["Dy", 0.5174, 0.8436, 0.9323], ["O", 0.1802, 0.3503, 0.6466], ["O", 0.3315, 0.1491, 0.9632], ["O", 0.6617, 0.8593, 0.704], ["O", 0.8391, 0.1888, 0.9654], ["O", 0.5988, 0.1799, 0.7917], ["Dy", 0.4918, 0.2325, 0.6808], ["Al", 0.9205, 0.8204, 0.9368], ["Al", 0.9914, 0.7317, 0.7294], ["O", 0.7465, 0.6068, 0.8616], ["O", 0.6656, 0.3436, 0.9648], ["O", 0.7796, 0.0041, 0.759], ["O", 0.8615, 0.1761, 0.6482], ["O", 0.0232, 0.3337, 0.9116], ["O", 0.0081, 0.5248, 0.961], ["Dy", 0.1151, 0.971, 0.6801], ["O", 0.6014, 0.2884, 0.8594], ["Dy", 0.9257, 0.6996, 0.8308], ["O", 0.9074, 0.4999, 0.8112], ["Dy", 0.4815, 0.9298, 0.8005], ["Dy", 0.8585, 0.4142, 0.6812], ["Dy", 0.4114, 0.2228, 0.8956], ["O", 0.7758, 0.7432, 0.804], ["O", 0.5298, 0.8377, 0.8814], ["O", 0.3479, 0.6637, 0.9632], ["O", 0.991, 0.9756, 0.9618]]}, "definitions": "The barrier for holes is the channel's valence edge less the insulator's, and that for electrons is the insulator's conduction edge less the channel's. By our own rule, the glass's valence edge passes over one filled level for every 20 anions, which in oxides usually puts it 0.2 to 0.7 eV under the highest, and with nitrogen can put it further. Its conduction edge passes over up to as many empty levels that are spread over fewer than ten atoms.", "run_times": ["r²SCAN and HSE06 on the channel's crystal in our DFT code (8 atoms): 8 s on 16 vCPUs (Intel Xeon).", "melt, quench and vibrations of the glass with PET-MAD, 6 runs (105 atoms): 849 to 992 s each on 4 vCPUs (Intel Xeon).", "r²SCAN relaxation of the glass in our DFT code, 6 runs (105 atoms): 105 to 225 s each on 16 vCPUs (AMD EPYC).", "levels of the glass in our DFT code, once with HSE06 and twice with dielectric-dependent PBE0, 6 runs (105 atoms): 198 to 584 s each on 16 vCPUs (AMD EPYC, Intel Xeon).", "melt and quench of the insulator on the channel with PET-MAD, 10 runs (280 atoms): 1,098 to 1,620 s each on 16 vCPUs (AMD EPYC).", "r²SCAN relaxation of the stack in our DFT code, 10 runs (376 atoms): 215 to 518 s each on 16 vCPUs (Intel Xeon)."]}